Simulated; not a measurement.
{"formula": "Hf4ZrN5", "space_group": "I4/m", "property": "surface energy and work function", "of": {"face": "(1 1 0)", "termination": "half a plane of ZrN, with HfN at 1.02 Å beneath it as cut"}, "method": {"name": "r²SCAN on a slab", "program": "dft", "known_error": "In our r²SCAN tests, work functions were 0.2 eV too low on average and up to 0.7 (37 faces of 16 crystals), and five elements' mean surface energies within 21% of measurement; compounds' are untested."}, "notes": ["The surface stress is rough: in our test on one face of a metal, it went from 0.8 to 1.9 N/m with the mesh and the thickness.", "The cut leaves half of one plane on each side, and a face that ends in a whole plane can have very different values.", "The cut breaks 26.1 Hf–Zr (3.19 to 3.22 Å), 17.4 Hf–Hf (3.18 to 3.23 Å), 17.4 Hf–N (2.25 to 2.28 Å) and 8.7 Zr–N (2.32 Å) bonds per nm², for the two new faces together.", "The slab is bare and stoichiometric. A learned potential (PET-OMat) chose its cut and starting positions, from which r²SCAN relaxed it. A reconstruction may have been missed, and no other thickness was tried.", "The values leave out spin–orbit coupling."], "values": {"surface_energy_J_per_m2": 2.33, "work_function_eV": 2.74, "tensile_surface_stress_averaged_over_directions_N_per_m": 2.1, "outer_atoms_move_out_from_slab_middle_A": {"Zr": -0.15, "N": -0.05}}, "structure": {"cell": {"a": 7.18, "c": 4.533}, "sites": [["Hf", "8h", 0.1993, 0.397, 0], ["Zr", "2a", 0, 0, 0], ["N", "2b", 0, 0, 0.5], ["N", "8h", 0.1018, 0.694, 0]], "relaxed_in": "r²SCAN", "starting_structure": "a calculated one from the Alexandria database", "slab": {"atoms": 60, "thickness_A": 15.2, "surface_cell": {"a": 4.53, "b": 10.15, "gamma": 90.0}}}, "ground_state": {"method": "r²SCAN", "program": "dft", "energy_above_hull_meV_per_atom": 43, "magnetic_order": "none"}, "notes_on_the_results": {"notes": ["Another cut of this face gives 2.3 J/m², as the mean of its two sides."]}, "run_times": {"this_property": ["The learned potential PET-OMat, first guess at the structure, which DFT may not use (10 atoms): 10 s on 4 vCPUs (AMD EPYC).", "The learned potential PET-OMat, screening and relaxations of candidate slabs, 4 runs (at most 112 atoms): from 30 s (1 face) to 3.3 min (14 faces) on 16 vCPUs (AMD EPYC), summing to 5.5 min.", "r²SCAN relaxation in a fixed cell, 5 runs (cell with vacuum): from 47 s (30 atoms, 48 k-points, 6 steps) to 2.1 min (50 atoms, 32 k-points, 7 steps) on 16 vCPUs (AMD EPYC), summing to 7.6 min.", "r²SCAN single point, 8 runs: from 38 s (10 atoms, 1,872 k-points) to 1.8 min (60 atoms, 72 k-points, cell with vacuum) on 16 vCPUs (AMD EPYC), summing to 9.8 min.", "r²SCAN single point, 2 runs: 81 s (10 atoms, 1,740 k-points) and 2.5 min (20 atoms, 912 k-points) on 4 vCPUs (AMD EPYC 9R45).", "Together these used 6.4 vCPU-hours.", "These runs were for 5 cuts of its faces together."]}}